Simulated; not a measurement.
{"property": "adsorption energy", "adsorbate": "CHF3", "adsorbate_name": "trifluoromethane", "adsorbate_formula": "CHF3", "surface": "a free sheet of graphene", "series": ["Adsorption of the fluoromethanes on a free sheet of graphene, changing the number of F", "Adsorption of compounds of C on a free sheet of graphene, changing the ligands", "Adsorption of CHF3 on layered materials, changing the material"], "definition": "The energy of the slab with one adsorbate, less those of the relaxed clean slab and the free adsorbate, so that a negative one means binding. It has no zero-point, thermal or spin–orbit term.", "method": "Plane-wave PAW DFT, with a dipole correction and Gaussian smearing of 0.2 eV, extrapolated to none. r²SCAN+rVV10 relaxed the slabs at a cutoff of 570 eV with a shifted 3×3 mesh. rev-vdW-DF2 and RPBE-D3 are self-consistent single points on those structures, at 510 eV. D3 is the dftd3 library's, with zero damping for RPBE. The free adsorbate is in a box, at Γ with 0.01 eV of smearing. The DFT code's cutoffs are the middle of a smooth edge, and its single points have its search for lower electronic states. The slab's runs have no spin.", "slab": "The sheet has the bulk crystal's lattice, and one atom is held so that it can't drift. Its cell has 50 C, and one adsorbate on one side, which is 0.77 per nm².", "search": "The learned potential PET-MAD with D3 and another learned potential proposed poses from 208 starts and 48 further moves. DFT took a few steps in 10 trials, and went on to relax 4. The search was for the whole molecule, and didn't look for its reactions, whose products may lie much lower. Starts were put in contact, so a barrier may lie between the gas and a structure here.", "known_errors": "Against 9 measured energies of hydrocarbons, N₂ and CO on graphite or graphene, r²SCAN+rVV10 passed our check. It missed them by 0.01 eV on average (3% of their mean), and changes between like cases by 0.02 eV (7%). The other methods' errors in the energies were 6% in rev-vdW-DF2 and 6% in RPBE-D3. None of those adsorbates had F, so this case counts as unchecked. In 76 adsorptions of molecules on silicon and, less often, its oxide and nitride, mostly weak ones, the mean differences from our values corrected to CCSD(T) were 8% (0.05 eV) for r²SCAN+rVV10, 10% for rev-vdW-DF2, 12% for ωB97M-V, 15% for RPBE-D3 and 17% for HSE06-D3. In 70 random cases, two searches that were at least as thorough as this one differed by over 0.05 eV in five (by up to 1.2 eV, or about 50%), and in a sixth only one of them found a minimum with the molecule whole. So a lower structure is missed in a few per cent or more. In 25 cases, 1.3 to 2 times the area moved the energy by 0.02 eV on average (1%), and 0.19 at most. In 27 cases on nine crystalline faces, a slab half as thick again moved it by 0.01 eV on average (1%) and 0.08 at most, but on rutile TiO₂(110) the thickness moved it by up to 0.3 eV (12%).", "adsorption_energy_eV": {"r²SCAN+rVV10": -0.22, "rev-vdW-DF2": -0.18, "RPBE-D3": -0.15}, "agreement": "The 3 functionals agree on the sign. They span 0.07 eV, or 32% of r²SCAN+rVV10's value.", "in_r²SCAN+rVV10": {"geometry": {"about": "A bond here is a distance within 0.4 Å of the sum of two covalent radii, or 0.3 Å with H.", "binding": "No atom of it is within bonding distance of the surface, and it has no ordinary hydrogen bond.", "pair_that_comes_nearest_to_a_bond_ang": {"adsorbate C to surface C": 3.3}, "height_of_its_lowest_F_over_the_outermost_C_ang": 3.02, "its_most_changed_bonds_free_and_adsorbed_ang": {"C–F": [[1.338, 1.34], [1.338, 1.34], [1.339, 1.337]], "C–H": [[1.091, 1.092]]}, "largest_move_in_the_slab_but_for_H_ang": {"C": 0.03}, "shortest_distance_to_its_periodic_images_ang": 10.1}, "parts_of_the_energy_eV": {"straining_the_slab": 0.0, "straining_the_adsorbate": 0.0, "joining_the_two_in_those_shapes": -0.22}, "rVV10's_term_within_the_whole_eV": -0.13, "bader_charges_e": {"net_on_the_adsorbate's_atoms": -0.02}, "dipole_of_the_free_adsorbate_debye": 1.56, "work_function_clean_and_covered_eV": [4.27, 4.52], "vibrations": {"about": "Harmonic and unscaled. The slab is fixed. Modes against the surface are rough, and those under 100 cm⁻¹ aren't listed.", "free_per_cm": [3102, 1376, 1375, 1133, 1128, 1125, 696, 503, 503], "adsorbed_per_cm": [3098, 1372, 1370, 1132, 1120, 1111, 694, 504, 503], "change_of_zero_point_energy_on_adsorption_eV": 0.01}, "structure": {"about": "In Å, from the slab's nearest atom, with z along the outward normal.", "cell_ang": [[12.274, 0.0, 0.0], [-6.137, 10.629, 0.0], [0.0, 0.0, 17.0]], "adsorbate": ["C -0.01 0.20 3.29", "H -0.01 1.10 2.67", "F 1.08 -0.55 3.04", "F -1.09 -0.55 3.04", "F -0.01 0.51 4.59"], "nearest_atoms_of_the_slab": ["C 0.00 0.00 0.00", "C -1.23 0.71 0.01", "C 1.23 0.71 0.01", "C -1.23 2.13 0.02", "C 1.23 2.13 0.02", "C 0.00 2.84 0.02", "C 0.00 -1.42 0.00", "C -2.46 0.00 0.01", "C 2.46 0.00 0.01", "C -1.23 -2.12 0.01", "C 1.23 -2.12 0.01", "C -2.46 -1.42 0.02", "C 2.45 -1.42 0.02"]}}, "orbital_levels_from_the_vacuum_eV": {"about": "An empty level within 1.2 eV of the vacuum is left out.", "r²SCAN+rVV10": {"free_adsorbate": {"highest_filled": -9.95}}}, "runs_below": "They are those on the slab with its adsorbate, and any that ran out of memory. The references' had like inputs, and are left out with their warnings. The first steps were stopped after six on purpose, which the DFT code can call a failure.", "run_times": ["relaxations with a learned potential, and not DFT (55 atoms): 18 s on one shared H100.", "search for poses with the learned potential PET-MAD-S 1.6.0 and D3 (55 atoms): 676 s on 16 vCPUs (Intel Xeon).", "r²SCAN+rVV10 first steps from several poses in the DFT code, 3 runs (55 atoms): 124 to 493 s each on 8 vCPUs (AMD EPYC).", "r²SCAN+rVV10 relaxation, 4 runs (55 atoms): 48 to 366 s each on 8 vCPUs (Intel Xeon).", "r²SCAN+rVV10 forces at displaced structures, for vibrations, in the DFT code (55 atoms): 4,073 s on 8 vCPUs (Intel Xeon).", "r²SCAN+rVV10 single point, 2 runs (55 atoms): 32 to 154 s each on 8 vCPUs (AMD EPYC, Intel Xeon).", "rev-vdW-DF2 and RPBE single points (55 atoms): 51 s on 8 vCPUs (AMD EPYC)."]}